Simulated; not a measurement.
{"material": "A free film of monoclinic (P2₁/c) ZrO2 with (110) faces, 8 layers of cations thick, at its crystal's own lattice, with 3 × (HCl taken up) on each face of the cell", "series": ["A free film of monoclinic (P2₁/c) ZrO2 with (110) faces, 8 layers of cations thick, at its crystal's own lattice, with both faces ended alike. What changes is the ending.", "A free film of a compound in the phase monoclinic (P2₁/c) with (110) faces, 8 layers of cations thick, at its crystal's own lattice, with 3 × (HCl taken up) on each face of the cell. What changes is the compound.", "A free film of ZrO2 with faces that come from the fluorite cube's {110}, 8 layers of cations thick, at its crystal's own lattice, with 3 × (HCl taken up) on each face of the cell. What changes is the phase and its face.", "A free film of monoclinic (P2₁/c) ZrO2 with (110) faces, 8 layers of cations thick, at its crystal's own lattice, with n × (HCl taken up) on each face of the cell. What changes is the number n."], "method": "Plane-wave PAW DFT in VASP 6.6.1, with static nuclei and a 600 eV cutoff, on a neutral periodic film of Zr16O32Cl6H6 with 14 Å of vacuum and a dipole correction. It was cut from the crystal's r²SCAN+rVV10 structure (indexed on a cell of 5.130, 5.234 and 5.291 Å at 90.0°, 99.1° and 90.0°), with a face of 5.291 × 7.328 Å at 96.4°. Energies are on a 2×1 k-mesh that is shifted off Γ. Levels are on a 2×2 one with Γ, which can miss a band's edge, and so are HSE06's energies, as differences from r²SCAN+rVV10's. One-shot HSE06 is HSE06's energy and levels on r²SCAN+rVV10's orbitals, without self-consistency. There is no vibrational energy, substrate or electrode. The learned potential PET-MAD, with an electrostatic term of ours, relaxed 730 arrangements of a face on 1 cut of the crystal, with the inside held, and then 45 whole films. It also relaxed 8 starts made from the forms that like films take at another thickness or strain, in a smaller cell or in a like compound. With steps from PET-MAD, r²SCAN+rVV10 relaxed 4 structures, and this is the lowest that keeps the phase. The others ended +0.10, +0.12 and +0.23 eV from it. No larger cell was searched, and no other phase unless this film or a like one fell into it. Every atom was free, with no symmetry. The other functionals' values are single points on that structure and on its crystal's. By our own marks, a film keeps its phase if at most a twentieth of its middle layers' bonds break, as few are new, and as vectors they lie within 0.42 Å of the crystal's on average. A bond that moves by over 1.2 Å counts as broken.", "known_errors": ["We have no measured energy for this sort of ending.", "The crystals' ionisation energies in HSE06, one-shot or self-consistent, against 9 from photoemission on oxides and GaN: 7% off on average (our mark is 10%), and 3 are too large in size; the changes between them are 71% off (mark 50%), and 24 of 27 go the right way. This missed our marks.", "A search with twice the effort, from another seed, found a lower form, by over 0.02 J/m², in 3 of 34 films with an ending or moved ions that keep their phase. The largest gain was 0.09 J/m², or 8% of their mean surface energy.", "The records give the forms so found, but a film with no such start may have missed as much.", "With hydrogen on the faces, the levels depend on which of several nearly tied arrangements is lowest. In 33 of our first 94 watered films with several forms, those within 0.1 eV of each other differed by over 0.5 eV in the vacuum's step, and by up to 1.9 eV, or 30% of an ionisation energy.", "In PBEsol, Quantum ESPRESSO's energies for each area differ from VASP's by 1.1% on average, in 82 of our bare films.", "On average over the 319 of our bare ZrO2 films that had both, one-shot HSE06 differs from self-consistent HSE06 by 0.2% in the energy for each area, +0.05 eV (+0.6%) in the ionisation energy and +0.12 eV (+2.4%) in the gap."], "thickness_at_the_crystal's_density_nm": 1.46, "r²SCAN+rVV10_phase": "Of the 78 bonds that its middle has as cut, it has broken 0, and it has made 0 new. As vectors they lie 0.06 Å from the crystal's. The coordination there is 6.7. So it keeps its phase.", "energies": {"about": "The film's energy over that of its crystal and the gases, for the area of its two faces, so it's their mean. The cell takes up 6 HCl, as free molecules at 0 K.", "surface_energy_J_per_m2": {"r²SCAN+rVV10": -0.293, "r²SCAN": -0.263, "PBEsol": -0.318, "LDA": -0.577, "one-shot HSE06": -0.185}, "the_compound's_usual_phase": "monoclinic (P2₁/c)", "the_film's_energy_over_that_phase's_crystal_and_the_gases_meV_per_cation": {"r²SCAN+rVV10": -88.0, "r²SCAN": -79.0, "PBEsol": -95.5, "LDA": -173.5, "one-shot HSE06": -55.8}, "coverage": "7.78 × (HCl taken up) per nm²", "energy_of_the_change_from_the_bare_film_eV": {"for": "each (HCl taken up)", "r²SCAN+rVV10": -1.607, "r²SCAN": -1.407, "PBEsol": -1.355, "LDA": -1.716, "one-shot HSE06": -1.249, "methods_agree_on_the_sign": "yes"}}, "r²SCAN+rVV10_stress": {"about": "The film's stress beyond its crystal's, as the mean of its two faces. It's positive where a face would shrink, and x is along the cell's first axis.", "surface_stress_N_per_m": {"xx": -1.25, "yy": -1.9, "xy": -0.74}}, "levels_eV": {"the_top's_vacuum_over_the_bottom's": {"r²SCAN+rVV10": 0.0, "r²SCAN": 0.0, "PBEsol": 0.0, "LDA": 0.0}, "about_the_edges": "Against the vacuum beside each face. The film's own edges are its last filled and first empty levels, wherever in the film they lie. The crystal's edges are those of the bulk, placed by the mean potential at the middle layers' cations, so they leave out surface states and confinement.", "the_film's_own_edges": {"r²SCAN+rVV10": {"top": {"ionisation_energy": 8.17, "electron_affinity": 4.49}, "bottom": {"ionisation_energy": 8.17, "electron_affinity": 4.49}, "gap": 3.69}, "one-shot HSE06": {"top": {"ionisation_energy": 8.83, "electron_affinity": 4.04}, "bottom": {"ionisation_energy": 8.83, "electron_affinity": 4.05}, "gap": 4.78}}, "the_crystal's_edges": {"r²SCAN+rVV10": {"top": {"ionisation_energy": 8.84, "electron_affinity": 4.69}, "bottom": {"ionisation_energy": 8.84, "electron_affinity": 4.69}, "gap": 4.15}, "one-shot HSE06": {"top": {"ionisation_energy": 9.57, "electron_affinity": 4.26}, "bottom": {"ionisation_energy": 9.57, "electron_affinity": 4.26}, "gap": 5.31}}, "change_in_the_crystal's_ionisation_energy_from_the_bare_film_as_the_faces'_mean": {"r²SCAN+rVV10": 2.76, "one-shot HSE06": 2.76, "methods_agree_on_the_sign": "yes"}}, "r²SCAN+rVV10_structure": {"about": "Coordinations are Hoppe's effective ones, with their weighted bond lengths. An anion's charge is Bader's, with its hydrogens'. A face's anions are those down to 1.2 Å under its outer layer of cations.", "space_group_within_0.05_A": "P-1", "its_cut_leaves_two_like_faces": true, "the_crystal": {"coordination": 6.7, "bond_A": 2.143, "bader_charge_e": 2.67, "anions": ["4 O on 3 cations at 2.10 Å, -1.31 e", "4 O on 4 cations at 2.21 Å, -1.36 e"]}, "layers_of_cations_from_the_top": {"coordination": [6.5, 6.7, 6.7, 6.7, 6.7, 6.7, 6.7, 6.5], "bond_A": [2.22, 2.166, 2.146, 2.145, 2.145, 2.146, 2.167, 2.22], "bader_charge_e": [2.63, 2.66, 2.68, 2.68, 2.68, 2.68, 2.66, 2.63]}, "spacings_between_them_A": [1.624, 2.047, 1.572, 2.083, 1.572, 2.048, 1.624], "their_changes_from_the_crystal's_percent": [6.9, -3.4, 3.5, -1.7, 3.4, -3.4, 6.9], "each_face's_anions_and_any_foreign_ones_inside": {"top": ["2 Cl on 1 cation at 2.51 Å, -0.66 e", "1 Cl on 2 cations at 2.60 Å, -0.68 e", "3 O on 3 cations at 2.09 Å, -1.29 e", "1 OH on 3 cations at 2.28 Å, -0.68 e", "1 OH2 on 1 cation at 2.17 Å, -0.02 e"], "bottom": ["2 Cl on 1 cation at 2.51 Å, -0.66 e", "1 Cl on 2 cations at 2.60 Å, -0.68 e", "3 O on 3 cations at 2.09 Å, -1.29 e", "1 OH on 3 cations at 2.28 Å, -0.68 e", "1 OH2 on 1 cation at 2.17 Å, -0.01 e"]}, "cell_A": [[5.291, 0.0, 0.0], [-0.814, 7.283, 0.0], [0.0, 0.0, 31.3]], "fractional_positions": {"Cl": "0.1137 0.7779 0.7757; 0.8351 0.2837 0.7743; 0.6167 0.8768 0.7220; 0.4274 0.9267 0.2780; 0.2084 0.5201 0.2256; 0.9304 0.0251 0.2243", "H": "0.2546 0.0618 0.7687; 0.5002 0.2081 0.7601; 0.4900 0.5133 0.7388; 0.5543 0.2898 0.2612; 0.5433 0.5950 0.2400; 0.7886 0.7415 0.2314", "O": "0.3160 0.1740 0.7530; 0.3916 0.5000 0.7126; 0.9150 0.5233 0.6988; 0.0824 0.0103 0.6813; 0.7329 0.2295 0.6671; 0.2581 0.3431 0.6437; 0.4052 0.7395 0.6421; 0.9011 0.7306 0.6372; 0.4752 0.0319 0.5939; 0.9758 0.0460 0.5921; 0.6321 0.4250 0.5900; 0.1465 0.5289 0.5674; 0.8249 0.7604 0.5485; 0.3378 0.8576 0.5269; 0.9865 0.2444 0.5241; 0.4870 0.2529 0.5223; 0.5560 0.5506 0.4777; 0.0566 0.5591 0.4759; 0.7053 0.9457 0.4731; 0.2183 0.0431 0.4515; 0.8967 0.2746 0.4326; 0.4113 0.3784 0.4100; 0.0676 0.7575 0.4079; 0.5682 0.7715 0.4061; 0.1428 0.0729 0.3628; 0.6387 0.0640 0.3579; 0.7857 0.4604 0.3563; 0.3111 0.5740 0.3329; 0.9616 0.7931 0.3187; 0.1294 0.2802 0.3011; 0.6526 0.3033 0.2874; 0.7274 0.6293 0.2471", "Zr": "0.0788 0.2767 0.7041; 0.1548 0.7525 0.6975; 0.6270 0.4936 0.6535; 0.7179 0.9716 0.6444; 0.1731 0.7976 0.5865; 0.2589 0.2754 0.5805; 0.7058 0.0146 0.5361; 0.7921 0.4892 0.5304; 0.2511 0.3142 0.4696; 0.3373 0.7887 0.4639; 0.7842 0.5282 0.4195; 0.8706 0.0060 0.4135; 0.3261 0.8320 0.3556; 0.4171 0.3099 0.3465; 0.8895 0.0511 0.3025; 0.9654 0.5267 0.2959"}}, "run_times": ["a crystal's r²SCAN+rVV10 relaxation in VASP, with steps from PET-MAD (12 atoms): 274 s on 16 vCPUs (AMD EPYC).", "a search of the faces with the learned potential PET-MAD, 5 runs (48 to 60 atoms): 105 to 421 s each on 16 vCPUs (Intel Xeon).", "a film's r²SCAN+rVV10 relaxation in VASP, with steps from PET-MAD, 5 runs (48 to 60 atoms): 593 to 1,015 s each on 16 vCPUs (AMD EPYC, Intel Xeon).", "relaxations with the learned potential PET-MAD, 3 runs (48 to 60 atoms): 30 to 65 s each on 8 vCPUs (AMD EPYC).", "a film's single points in VASP, in r²SCAN+rVV10, r²SCAN, PBEsol and the LDA, with Bader's charges by critic2, 2 runs (48 to 60 atoms): 741 to 1,426 s each on 16 vCPUs (AMD EPYC, Intel Xeon).", "a film's one-shot HSE06 single point in VASP, after one in r²SCAN+rVV10, 2 runs (48 to 60 atoms): 578 to 1,114 s each on 16 vCPUs (Intel Xeon).", "a crystal's single points in VASP, in r²SCAN+rVV10, r²SCAN, PBEsol and the LDA, with Bader's charges by critic2 (12 atoms): 163 s on 8 vCPUs (Intel Xeon).", "a crystal's one-shot HSE06 single point in VASP, after one in r²SCAN+rVV10, 2 runs (12 atoms): 160 to 197 s each on 8 vCPUs (AMD EPYC, Intel Xeon).", "a crystal's single points in VASP, in r²SCAN+rVV10, r²SCAN, PBEsol and the LDA, with Bader's charges by critic2 (12 atoms): 179 s on 16 vCPUs (AMD EPYC).", "a film's HSE06 single point in VASP, after one in r²SCAN+rVV10 (48 atoms): 4,874 s on 32 vCPUs (AMD EPYC).", "a crystal's HSE06 single point in VASP, after one in r²SCAN+rVV10 (12 atoms): 1,028 s on 32 vCPUs (AMD EPYC).", "a molecule's r²SCAN+rVV10 relaxation in VASP, and its single points in the other functionals (2 atoms): 239 s on 16 vCPUs (AMD EPYC)."]}